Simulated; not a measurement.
{"formula": "In5Br3Cl2", "space_group": "C2/m", "property": "relaxed structure and formation energy", "method": {"name": "r²SCAN+rVV10", "program": "dft"}, "notes": ["A learned potential took the relaxation's first steps, and DFT finished it. No distortion of lower symmetry was looked for, except any that an order of spins or orbitals brings, so the crystal may be unstable against one.", "The hull is built from a list of measured and predicted phases of these elements, in the same method. Most of those were relaxed by a learned potential and then loosely by DFT, which in a few left the potential's cell as it was.", "A label such as In1 counts that element's sites, in the structure's order.", "The formation energy is relative to fcc In, solid Br₂ and Cl₂ molecules.", "The gap of a halide in r²SCAN+rVV10 is typically 25 to 35% too narrow, by our tests."], "caution": "Some of these results are doubtful; see the notes after them.", "values": {"formation_energy_eV_per_atom": -0.793, "energy_above_hull_meV_per_atom": 56, "cohesive_energy_eV_per_atom": 2.82, "band_gap_eV": 1.2, "gap_is_direct": true, "least_direct_gap_eV": 1.2, "density_g_per_cm3": 5.07, "volume_Å3_per_atom": 28.98, "magnetic_order": "none", "dimensions_of_bonding": 3, "is_polar": false, "nearest_neighbours_Å": {"In–Cl": 3.15, "In–Br": 3.33}, "neighbours": {"In1": "4 Cl at 3.31 Å and 4 Br at 3.36 Å [InCl₄Br₄ cube]", "In2": "5 Br (2 at 3.33, 2 at 3.34 and 1 at 3.39 Å) and 3 Cl (1 at 3.35 and 2 at 3.39 Å) [InBr₅Cl₃ cube]", "In3": "3 Cl (1 at 3.15, 1 at 3.17 and 1 at 3.58 Å) and 5 Br (2 at 3.36, 2 at 3.39 and 1 at 3.47 Å)", "Br1": "8 In (2 at 3.33 and 6 at 3.36 Å)", "Br2": "8 In at 3.33 to 3.47 Å", "Cl": "8 In at 3.15 to 3.58 Å"}, "shortest_distances_of_other_pairs_Å": {"In–In": 3.75}, "lowest_mixture_of_other_formulas": [{"formula": "InBr", "space_group": "Cmcm", "share_of_atoms": 0.6, "formation_energy_eV_per_atom": -0.741, "structure_is_from": "the Materials Project"}, {"formula": "In7Cl9", "space_group": "Pa-3", "share_of_atoms": 0.356, "formation_energy_eV_per_atom": -1.137, "structure_is_from": "the Materials Project"}, {"formula": "In", "share_of_atoms": 0.044}], "energy_above_that_mixture_meV_per_atom": 56}, "structure": {"cell": {"a": 16.343, "b": 5.487, "c": 6.724, "beta": 105.99}, "sites": [["In", "2a", 0, 0, 0], ["In", "4i", 0.1997, 0, 0.8008], ["In", "4i", 0.4071, 0, 0.6264], ["Br", "2c", 0, 0, 0.5], ["Br", "4i", 0.2019, 0, 0.2979], ["Cl", "4i", 0.4026, 0, 0.0914]], "relaxed_in": "r²SCAN+rVV10", "before_relaxation": {"source": "a calculated one from the Alexandria database", "space_group": "C2/m", "cell": {"a": 15.472, "b": 4.668, "c": 11.312, "beta": 119.28}, "sites": [["In", "2a", 0, 0, 0], ["In", "4i", 0.1978, 0, 0.8117], ["In", "4i", 0.4025, 0, 0.6074], ["Br", "2c", 0, 0, 0.5], ["Br", "4i", 0.2076, 0, 0.2995], ["Cl", "4i", 0.4033, 0, 0.0959]]}}, "notes_on_the_results": {"notes": ["The crystal's relaxation moved far from the starting structure.", "Through its 4 Br and 4 Cl, In1 shares faces with 6 In, edges with 12 In, and corners with 8 In. Through their 5 Br and 3 Cl, In2 and In3 each share faces with 6 In, edges with 12 In, and corners with 8 In.", "No moments survive from a start with parallel spins.", "The band gap is direct, at the zone-boundary point k = (0.5, 0.5, −0.5). The conduction bands are as low at the zone-boundary point k = (0, 0, 0.5), to within 0.01 eV. Here k is in the reciprocal axes of the conventional cell."], "on_the_method": {"known_error": "On compounds with a large volume per atom in our tests, it missed measured formation enthalpies by 0.06 eV per atom and volumes by 1.7% on average. Its competing phases and elements may have used any of our builds. Put on one zero, their energies agreed within 0.13 meV per atom in nine of ten, but about one magnetic run in fifty ended in another state."}}, "run_times": {"relaxation_and_ground_state": ["The learned potential PET-MAD, first guess at the structure, which DFT may not use (10 atoms): 12 s on 4 vCPUs (Intel Xeon).", "r²SCAN+rVV10 single point (10 atoms, 30 k-points, spin-polarised): 20 s on 4 vCPUs (Intel Xeon).", "r²SCAN+rVV10 relaxation, 3 runs (10 atoms): from 9 s (147 k-points, 3 steps) to 35 s (30 k-points, 16 steps) on 16 vCPUs (Intel Xeon), summing to 56 s.", "r²SCAN+rVV10 single point with band energies (10 atoms, 36 k-points, bands at 86 k-points): 9 s on 16 vCPUs (Intel Xeon).", "r²SCAN+rVV10 single point with band energies (10 atoms, 36 k-points, bands at 40 k-points): 19 s on 4 vCPUs (Intel Xeon).", "Together these used 21 vCPU-minutes."]}}